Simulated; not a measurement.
{"film": "organosilicate glass (SiCOH) with CH₂ as a quarter of its bridges", "guest": "Ta", "charge": "0", "method": "Plane-wave PAW DFT in our DFT code, at Γ, in fixed periodic cells with one added atom of the guest. Many starts were proposed by a learned potential, and r²SCAN found every structure here, with a cutoff of 330 eV, coarse grids and a held total spin. Energies are single points at those structures, with a free spin and the program's search for lower electronic states, in r²SCAN, r²SCAN+rVV10 and PBEsol at 570 eV, and in HSE06 and DD-PBE0 at 510 eV. (The cutoffs are smooth, and the program's warnings quote their upper ends, 10% higher.) Another method may prefer another site, spin or path than r²SCAN's. DD-PBE0 is PBE0 with 1/ε∞ of exact exchange, here 0.44. A full shell with a wide gap was tested for a magnetic state only in r²SCAN. There is no spin–orbit coupling, and no thermal or zero-point term. A cell's highest filled and lowest empty Kohn–Sham levels are given where they lie at the guest, shifted for its images, which can put them outside the gap.", "cells": "The film is modelled by 5 periodic cells, with no surface, which were chosen from 12 for a low energy and a wide gap. Each was built from chosen groups, with no dangling bond, by Wooten, Winer and Weaire's bond switching on our own rough springs, at a chosen 1.75 g/cm³, so its chemistry is assumed, and a deposited film has more defects. The learned potential PET-MAD-S 1.6 then relaxed each, with or without a brief anneal, and kept whichever of 50 or more local disturbances lowered it, and r²SCAN+rVV10 relaxed it to zero stress. This record uses 3 of them.", "check_against_measurements": "This film and charge haven't been checked. In the method's main check, which it missed, singly charged ions' barriers in SiO₂ and As₂Se₃ were about a quarter too low. Six looser comparisons were from 56% too low to 31% too high, and four disputed or doubtful measurements were missed by factors of 2 to 9.", "known_errors": "Cells' barriers scatter by a median 21% of their mean. A missed chain leaves a barrier too high, and a missed site too low. Searched twice as hard from another seed, 11 barriers under 2.8 eV moved by a mean of 7% (37% at worst). Higher ones are usually too high: 11 moved by a mean of 12% (39% at worst), mostly downwards. The RPA, at r²SCAN's structures, differed from 113 full shells' barriers by a mean of 4%, and VASP's r²SCAN from 14 barriers by 1%. In cells four times as large, 9 barriers at charge +1 moved by a mean of 1.4%, and 3 other saddles weren't found again. Real films have rarer and deeper traps, and other defects, than a few small cells do.", "film_alone": {"atoms_in_a_cell": {"Si": 32, "C": 16, "O": 48, "H": 32}, "density_g_per_cm3": 1.85, "r²SCAN_permittivity_at_Γ_as_a_median_of_three_cells": {"static": 3.51, "optical": 2.25}, "gap_at_Γ_eV": {"r²SCAN": 5.6, "r²SCAN+rVV10": 5.43, "PBEsol": 5.04, "HSE06": 6.34, "DD-PBE0": 8.67}}, "definitions": "A cell's barrier is the highest top on the lowest chain of hops found that takes the guest from its lowest site to a site at least 10 Å away, and counts from the lowest site. The search, in r²SCAN, pulled the guest from the low sites in many directions, ran elastic bands between some of them, converged the saddles that mattered, and relaxed to both sides of each. The other methods were run only at the first site and r²SCAN's one or two highest tops, so they can miss their own highest. It's that atom's own barrier, with no field and no other defect. The charge is the whole cell's, and the barrier has no correction for its images. The film's strain energy is that of its atoms as they stand, with the guest taken away, over the untouched film. Its lasting change compares the last site with the first, each emptied and relaxed. Two of the film's atoms count as bonded up to 0.33 Å over their covalent radii's sum, unless both are Si, Ge, B or P and they share two or more N, O or C neighbours. A bond is listed as broken or made only if their distance also changes by over 0.5 Å, and a metal's contacts with metals, Si or Ge aren't listed.", "mean_barrier_eV": {"r²SCAN": 3.45, "r²SCAN+rVV10": 3.41, "PBEsol": 3.24, "HSE06": 3.51, "DD-PBE0": 3.68}, "methods_spread_percent_of_r²SCAN's": 13, "methods_agree_on_the_cells'_order": false, "rates": {"about": "log₁₀ of the rate a second of such a move, from each method's mean barrier, with an assumed prefactor of 10¹³ a second, no field, and the film and the charge unchanged. An error of 0.2 eV is 1.5 powers of ten at 400 °C.", "100 °C": {"r²SCAN": -33.6, "r²SCAN+rVV10": -33.1, "PBEsol": -30.8, "HSE06": -34.4, "DD-PBE0": -36.7, "r²SCAN's_slowest_and_fastest_cells": [-39.2, -28.5]}, "400 °C": {"r²SCAN": -12.8, "r²SCAN+rVV10": -12.5, "PBEsol": -11.3, "HSE06": -13.3, "DD-PBE0": -14.6, "r²SCAN's_slowest_and_fastest_cells": [-15.9, -10.0]}}, "by_cell": {"cell 1": {"search": "6 paths that a learned potential proposed, 533 pulls (144 of them drawing together atoms of the film that had lost a bond) and 17 bands met 376 sites and 47 converged saddles, in 29,210 force calls, of which the last 7,563 gained little or nothing.", "barrier_eV": {"r²SCAN": 3.86, "r²SCAN+rVV10": 3.86, "PBEsol": 3.91, "HSE06": 3.81, "DD-PBE0": 3.93, "r²SCAN in VASP 6.6.1": 4.02}, "r²SCAN": {"lowest_site": {"film's_bonds_changed": {"broken": {"Si–O": 2, "C–H": 1}, "made": {"Si–H": 1}}, "neighbours_Å": "O 1.88, O 1.88, C 2.15, Si 2.50", "guest's_Bader_charge_e": 1.87, "cell's_moment_μB": 1.0, "guest's_Hirshfeld_moment_μB": 0.78, "highest_filled_level": {"over_the_film's_valence_edge_eV": 3.13, "share_on_the_guest": 0.59}, "lowest_empty_level": {"over_the_film's_valence_edge_eV": 4.49, "share_on_the_guest": 0.57}, "film's_strain_energy_eV": 11.29, "atoms_within_3.6_Å_of_the_guest_xyz": "O 1.01 -1.16 1.08; O -1.75 -0.02 -0.69; C 1.25 1.28 -1.19; Si 1.41 -0.38 -2.03; H 2.09 1.39 -0.49; O -2.09 -0.13 2.12; Si 2.30 -2.15 0.93; Si -2.82 -0.97 -1.46; O -2.14 2.40 1.43; H 2.79 -0.92 -1.98"}, "highest_top": {"distance_from_the_lowest_site_Å": 2.6, "film's_bonds_changed_since_then": {"broken": {"Si–H": 1, "Si–C": 1}, "made": {"Si–O": 2, "C–H": 1}}, "neighbours_Å": "O 2.08, O 2.18, C 2.23, Si 2.46", "guest's_Bader_charge_e": 1.3, "cell's_moment_μB": 1.0, "guest's_Hirshfeld_moment_μB": 1.18, "highest_filled_level": {"over_the_film's_valence_edge_eV": 3.22, "share_on_the_guest": 0.69}, "lowest_empty_level": {"over_the_film's_valence_edge_eV": 4.63, "share_on_the_guest": 0.53}, "film's_strain_energy_eV": 6.79, "atoms_within_3.6_Å_of_the_guest_xyz": "O 1.15 -0.52 -1.66; O -1.93 0.99 -0.21; C 0.11 0.01 2.23; Si -2.30 -0.45 0.74; H -0.38 0.97 2.46; H 1.16 0.17 2.53; Si 0.43 0.99 -2.80; O -1.23 1.15 -2.86; Si 2.68 -1.10 -1.66; O 2.91 -1.78 -0.23; H 0.31 3.01 1.60"}, "hops": [{"top_eV": 1.68, "neighbours_at_the_top_Å": "H 1.77, O 1.88, O 1.89, C 2.03, Si 2.51", "next_site_eV": 0.39, "neighbours_there_Å": "H 1.76, O 1.87, O 1.88, C 2.24, Si 2.52", "guest_moves_Å": 0.1, "film's_largest_move_Å": 2.8, "lesser_sites_passed": 1}, {"top_eV": 2.58, "top_is": "the highest point of a pull or a band, as no saddle converged", "neighbours_at_the_top_Å": "O 1.89, O 1.90, O 2.07, Si 3.19", "next_site_eV": 1.33, "neighbours_there_Å": "O 1.88, O 1.93, O 2.35, Si 2.52, Si 2.66", "guest_moves_Å": 1.5, "film's_largest_move_Å": 1.7, "lesser_sites_passed": 3}, {"top_eV": 3.01, "top_is": "the highest point of a pull or a band, as no saddle converged", "neighbours_at_the_top_Å": "O 1.93, O 2.03, O 2.31, Si 2.37, Si 2.61", "next_site_eV": 1.35, "neighbours_there_Å": "O 1.89, O 1.92, Si 2.60, Si 2.60", "guest_moves_Å": 0.4, "film's_largest_move_Å": 0.6}, {"top_eV": 3.86, "neighbours_at_the_top_Å": "O 2.08, O 2.18, C 2.23, Si 2.46", "next_site_eV": 2.25, "neighbours_there_Å": "C 2.13, O 2.43, O 2.46, Si 2.54", "guest_moves_Å": 1.6, "film's_largest_move_Å": 2.5, "lesser_sites_passed": 1}, {"top_eV": 3.76, "neighbours_at_the_top_Å": "H 2.25, O 2.39, H 2.43", "next_site_eV": 1.19, "neighbours_there_Å": "H 1.78, C 2.13, O 2.17", "guest_moves_Å": 6.4, "film's_largest_move_Å": 2.6, "lesser_sites_passed": 6}, {"top_eV": 2.27, "top_is": "the highest point of a pull or a band, as no saddle converged", "neighbours_at_the_top_Å": "H 1.77, H 2.00, C 2.44, O 2.54, O 2.92", "next_site_eV": 1.07, "neighbours_there_Å": "H 1.77, C 2.13, C 2.19, Si 2.57, O 2.77", "guest_moves_Å": 2.8, "film's_largest_move_Å": 3.3}], "film's_bonds_changed_at_the_end": {"broken": {"Si–C": 1, "Si–H": 1, "C–H": 1}, "made": {"Si–O": 2, "C–H": 1}}, "lasting_change_in_the_film_eV": 0.0}}, "cell 2": {"search": "605 pulls (219 of them drawing together atoms of the film that had lost a bond) and 24 bands met 381 sites and 26 converged saddles, in 32,581 force calls, of which the last 5,716 gained little or nothing.", "barrier_eV": {"r²SCAN": 3.41, "r²SCAN+rVV10": 3.41, "PBEsol": 3.25, "HSE06": 3.47, "DD-PBE0": 3.53}, "r²SCAN": {"lowest_site": {"film's_bonds_changed": {"broken": {"Si–O": 1, "C–H": 1}}, "neighbours_Å": "H 1.78, O 1.85, C 2.23, O 2.36, Si 2.46, O 2.52", "guest's_Bader_charge_e": 1.92, "cell's_moment_μB": 1.0, "guest's_Hirshfeld_moment_μB": 0.77, "highest_filled_level": {"over_the_film's_valence_edge_eV": 2.52, "share_on_the_guest": 0.56}, "lowest_empty_level": {"over_the_film's_valence_edge_eV": 4.44, "share_on_the_guest": 0.52}, "film's_strain_energy_eV": 10.27, "atoms_within_3.6_Å_of_the_guest_xyz": "H -1.74 -0.03 0.38; O 1.01 0.30 1.52; C 1.54 -1.02 -1.25; O -0.87 1.25 -1.80; Si -0.50 2.35 -0.51; O -1.01 -1.58 -1.69; H 2.03 -0.25 -1.85; Si 0.48 -2.04 -2.32; Si 2.25 1.30 1.96; Si 2.85 -1.96 -0.40; O 0.70 3.26 -1.16; Si -2.63 -1.56 -1.82"}, "highest_top": {"distance_from_the_lowest_site_Å": 5.2, "film's_bonds_changed_since_then": {"broken": {"C–H": 1}, "made": {"Si–O": 1, "C–H": 1}}, "neighbours_Å": "H 1.76, H 1.93, H 2.01, C 2.03, H 2.33", "guest's_Bader_charge_e": 1.24, "cell's_moment_μB": 1.0, "guest's_Hirshfeld_moment_μB": 0.79, "highest_filled_level": {"over_the_film's_valence_edge_eV": 3.04, "share_on_the_guest": 0.45}, "lowest_empty_level": {"over_the_film's_valence_edge_eV": 4.37, "share_on_the_guest": 0.53}, "film's_strain_energy_eV": 5.91, "atoms_within_3.6_Å_of_the_guest_xyz": "H -0.46 0.08 -1.70; H 1.45 -0.50 1.18; H 1.58 -0.90 -0.85; C -1.62 -1.13 0.45; H -2.14 -0.19 0.06; H 1.42 0.82 -1.66; C 2.10 0.04 -1.26; C 2.17 0.38 1.58; H 0.35 -2.09 -2.05; H 1.69 1.19 2.12; H -1.33 2.02 -1.83; H -0.61 0.47 2.93; Si -1.72 -2.54 -0.77; Si 3.21 0.73 0.08; Si -2.02 -1.43 2.23; C -0.47 -2.81 -2.12; C -0.99 -0.44 3.41"}, "hops": [{"top_eV": 2.63, "neighbours_at_the_top_Å": "O 1.85, H 1.91, H 1.96, C 2.04, O 2.35, Si 2.48", "next_site_eV": 0.48, "neighbours_there_Å": "H 1.75, O 1.88, O 1.91, C 2.17, O 2.25", "guest_moves_Å": 1.2, "film's_largest_move_Å": 2.6, "lesser_sites_passed": 3}, {"top_eV": 3.1, "top_is": "the highest point of a pull or a band, as no saddle converged", "neighbours_at_the_top_Å": "H 1.79, H 1.86, C 2.06, H 2.09, C 2.16, H 2.38, H 2.49", "next_site_eV": 0.64, "neighbours_there_Å": "H 1.76, H 1.77, C 2.13, C 2.14, H 2.35, O 2.73", "guest_moves_Å": 3.9, "film's_largest_move_Å": 3.4, "lesser_sites_passed": 7}, {"top_eV": 2.6, "top_is": "the highest point of a pull or a band, as no saddle converged", "neighbours_at_the_top_Å": "H 1.74, H 1.94, H 2.03, H 2.27, H 2.37, C 2.44", "next_site_eV": 1.26, "neighbours_there_Å": "H 1.74, H 1.77, C 2.09, H 2.20, C 2.29", "guest_moves_Å": 0.9, "film's_largest_move_Å": 3.3, "lesser_sites_passed": 1}, {"top_eV": 3.41, "neighbours_at_the_top_Å": "H 1.76, H 1.93, H 2.01, C 2.03, H 2.33", "next_site_eV": 0.65, "neighbours_there_Å": "H 1.75, H 1.77, C 2.12, C 2.17, O 2.55", "guest_moves_Å": 2.8, "film's_largest_move_Å": 3.3, "lesser_sites_passed": 7}, {"top_eV": 2.79, "top_is": "the highest point of a pull or a band, as no saddle converged", "neighbours_at_the_top_Å": "H 1.74, C 2.09, O 2.34, H 2.42", "next_site_eV": 0.83, "neighbours_there_Å": "H 1.75, O 1.89, C 2.16, Si 2.57", "guest_moves_Å": 0.8, "film's_largest_move_Å": 2.2}, {"top_eV": 2.76, "neighbours_at_the_top_Å": "H 1.87, O 1.88, H 2.36, Si 2.52, O 2.52", "next_site_eV": 0.7, "neighbours_there_Å": "O 1.89, O 1.90, Si 2.58, Si 2.67, O 2.83", "guest_moves_Å": 2.0, "film's_largest_move_Å": 3.5, "lesser_sites_passed": 2}], "film's_bonds_changed_at_the_end": {"broken": {"Si–O": 2}, "made": {"Si–O": 1, "C–H": 1}}, "lasting_change_in_the_film_eV": -4.62}}, "cell 3": {"search": "647 pulls (205 of them drawing together atoms of the film that had lost a bond) and 17 bands met 320 sites and 34 converged saddles, in 31,245 force calls, of which the last 7,584 gained little or nothing.", "barrier_eV": {"r²SCAN": 3.07, "r²SCAN+rVV10": 2.96, "PBEsol": 2.57, "HSE06": 3.24, "DD-PBE0": 3.58}, "r²SCAN": {"lowest_site": {"film's_bonds_changed": {"broken": {"C–H": 2}}, "neighbours_Å": "H 1.76, H 1.78, C 2.08, C 2.20, O 2.29", "guest's_Bader_charge_e": 1.98, "cell's_moment_μB": 1.0, "guest's_Hirshfeld_moment_μB": 0.8, "highest_filled_level": {"over_the_film's_valence_edge_eV": 2.73, "share_on_the_guest": 0.59}, "lowest_empty_level": {"over_the_film's_valence_edge_eV": 4.35, "share_on_the_guest": 0.56}, "film's_strain_energy_eV": 9.38, "atoms_within_3.6_Å_of_the_guest_xyz": "H 0.98 1.43 -0.31; H 0.86 0.03 1.56; C -1.97 0.04 0.66; C 0.59 -1.93 -0.88; H -1.49 -0.18 1.66; O -0.41 0.07 -2.26; H 1.68 -2.03 -0.82; Si -0.04 -1.57 -2.55; Si -0.13 -3.13 0.34; O -1.62 -2.66 0.83; Si -2.77 -1.62 0.37; Si -2.87 1.62 0.99; Si -1.11 1.42 -2.94; H -1.17 3.21 0.58; H 0.78 -2.39 2.48; O -0.54 2.73 -2.22"}, "highest_top": {"distance_from_the_lowest_site_Å": 9.4, "film's_bonds_changed_since_then": {"broken": {"Si–O": 1}, "made": {"Si–C": 1, "C–H": 1}}, "neighbours_Å": "H 1.76, O 1.81, O 2.31, O 2.39", "guest's_Bader_charge_e": 1.51, "cell's_moment_μB": 1.0, "guest's_Hirshfeld_moment_μB": 0.8, "highest_filled_level": {"over_the_film's_valence_edge_eV": 3.05, "share_on_the_guest": 0.44}, "lowest_empty_level": {"over_the_film's_valence_edge_eV": 4.36, "share_on_the_guest": 0.54}, "film's_strain_energy_eV": 8.86, "atoms_within_3.6_Å_of_the_guest_xyz": "H -1.60 -0.26 0.68; O 1.19 -0.71 1.16; O -1.24 1.72 -0.93; O -1.30 -0.87 -1.80; Si 1.40 0.87 2.12; Si -0.01 -0.82 -2.87; H 1.66 0.86 -2.36; C 0.72 0.93 -2.93; Si -0.28 2.34 -2.17; O 1.16 -1.82 -2.39; Si -2.88 1.75 -0.56; O 0.29 0.71 3.33; H 1.27 3.15 -0.58; H 2.82 -1.99 -0.28; O -1.15 -1.50 2.94"}, "hops": [{"top_eV": 2.53, "neighbours_at_the_top_Å": "H 1.79, H 1.84, C 2.14, O 2.66", "next_site_eV": 1.06, "neighbours_there_Å": "H 1.78, C 2.12, C 2.18, O 2.32, Si 2.60", "guest_moves_Å": 0.6, "film's_largest_move_Å": 3.0}, {"top_eV": 2.25, "neighbours_at_the_top_Å": "H 1.79, C 2.09, O 2.14", "next_site_eV": 0.89, "neighbours_there_Å": "H 1.80, O 1.86, C 2.14, O 2.24, Si 2.43", "guest_moves_Å": 1.9, "film's_largest_move_Å": 2.9}, {"top_eV": 2.8, "neighbours_at_the_top_Å": "H 1.75, O 1.89, O 1.90, H 2.29, Si 2.44", "next_site_eV": 0.96, "neighbours_there_Å": "H 1.76, O 1.87, O 1.88, O 1.91, Si 2.54", "guest_moves_Å": 2.1, "film's_largest_move_Å": 2.6, "lesser_sites_passed": 4}, {"top_eV": 2.84, "neighbours_at_the_top_Å": "H 1.76, O 1.87, O 2.12, O 2.26", "next_site_eV": 0.95, "neighbours_there_Å": "H 1.75, O 1.89, O 1.95, O 2.45, Si 2.52", "guest_moves_Å": 1.9, "film's_largest_move_Å": 3.2, "lesser_sites_passed": 1}, {"top_eV": 2.93, "neighbours_at_the_top_Å": "H 1.76, O 1.85, O 2.22, O 2.24", "next_site_eV": 1.72, "neighbours_there_Å": "O 1.72, H 1.78, O 2.43, O 2.46, Si 2.51", "guest_moves_Å": 1.0, "film's_largest_move_Å": 2.0}, {"top_eV": 3.07, "neighbours_at_the_top_Å": "H 1.76, O 1.81, O 2.31, O 2.39", "next_site_eV": 1.26, "neighbours_there_Å": "O 1.88, O 1.92, O 1.93, H 2.19, Si 2.58", "guest_moves_Å": 6.8, "film's_largest_move_Å": 5.9, "lesser_sites_passed": 15}], "film's_bonds_changed_at_the_end": {"broken": {"Si–O": 3}, "made": {"Si–H": 1, "Si–C": 1, "C–H": 1}}, "lasting_change_in_the_film_eV": -1.93}}}, "doubts": ["Some of these results are doubtful; see the notes after them."], "notes_on_the_results": {"doubts": ["In the single step over the highest top in cell 2, one of the film's atoms moves 3.4 Å, and the guest only 0.1 Å. That may be what frees the guest, or a lower chain may avoid it.", "In the single step over the highest top in cell 3, one of the film's atoms moves 2.0 Å, and the guest only 0.3 Å. That may be what frees the guest, or a lower chain may avoid it."]}, "run_times": ["further relaxations at one charge, in r²SCAN at the searches' cutoff, in our DFT code, 3 runs (129 atoms): 222 to 234 s each on one H100.", "a stretch of the search for hops, in r²SCAN at the searches' cutoff, in our DFT code, 9 runs (129 atoms): 1,301 to 4,325 s each on one H100.", "searches for saddles and their ends with a learned potential, and not DFT, 6 runs (129 atoms): 872 to 1,248 s each on one shared H100.", "saddles from proposed paths, in r²SCAN at the searches' cutoff, in our DFT code (129 atoms): 382 s on one H100.", "single points in r²SCAN, with the search for lower states, in our DFT code, 11 runs (128 to 129 atoms): 49 to 949 s each on 8 vCPUs (AMD EPYC 9755).", "single points in r²SCAN, then r²SCAN+rVV10, then PBEsol, with the search for lower states, in our DFT code, 8 runs (129 atoms): 191 to 630 s each on 8 vCPUs (AMD EPYC 9755).", "single points in HSE06, then DD-PBE0, with the search for lower states, in our DFT code, 8 runs (129 atoms): 27 to 88 s each on one H100.", "relaxations of the film with the guest taken out, in r²SCAN at the searches' cutoff, in our DFT code, 3 runs (128 atoms): 393 to 665 s each on 4 vCPUs (AMD EPYC 9755).", "bands that could complete a lower chain, in r²SCAN at the searches' cutoff, in our DFT code (129 atoms): 161 s on one H100."]}